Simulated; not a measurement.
{"formula": "La2Rh2Zn3", "space_group": "C2/m", "property": "Bader charges", "method": {"name": "r²SCAN, with Bader's analysis of the density", "program": "our DFT code", "known_error": "In our tests on over 100 crystals, our DFT code's and VASP's mean charges of an element differed by 0.01 e in the median, and by about 0.3 e at most, in perchlorates, where our DFT code's match a calculation with all the electrons."}, "notes": ["Sites are numbered by element in the order of the structure's list, and are given only where an element's atoms differ by 0.05 e or more.", "A Bader charge is not an oxidation state: in a salt it's usually smaller, and in an alloy it also counts how the atoms share the space.", "Our own script averages the atoms' charges, and gives any maximum of the density on a bond between two like atoms of a non-metal or metalloid to those atoms.", "Electrons between the atoms, as in an electride, count as an atom's unless the density has a maximum there."], "structure": {"cell": {"a": 9.937, "b": 4.081, "c": 7.572, "beta": 113.38}, "sites": [["La", "4i", 0.3608, 0, 0.2403], ["Rh", "4i", 0.3729, 0, 0.8019], ["Zn", "2a", 0, 0, 0], ["Zn", "4i", 0.1487, 0, 0.4449]], "relaxed_in": "r²SCAN", "starting_structure": "a calculated one from the Alexandria database"}, "values": {"mean_charges_e": {"La": 1.36, "Rh": -1.11, "Zn": -0.17}, "charges_of_unlike_sites_e": {"Zn1": -0.02, "Zn2": -0.24}, "mean_basin_volumes_Å3": {"La": 22.4, "Rh": 22.1, "Zn": 17.3}}, "ground_state": {"method": "r²SCAN", "program": "our DFT code", "energy_above_hull_meV_per_atom": 26, "magnetic_order": "none"}, "run_times": {"this_property": ["Our DFT code, r²SCAN single point with Bader charges (7 atoms, 735 k-points): 16 s on 16 vCPUs (AMD EPYC)."]}}